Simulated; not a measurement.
{"formula": "BiAlO3", "space_group": "R-3", "property": "orbital make-up of the electronic states", "method": {"name": "r²SCAN+rVV10, with Löwdin's projections of the states", "program": "our DFT code", "known_error": "In our tests on 61 crystals, our DFT code and VASP agreed within 0.05 eV on a centre and 1 point on a share nine times in ten, but another choice of orbitals often changes a share by 10 to 60% of itself, and typically moves a centre by 0.1 eV, or by 0.3 for an early metal's d and 0.7 for a metal's p."}, "notes": ["Our DFT code projects the states on free atoms' orbitals, made orthogonal by Löwdin's method, and our own script averages over energy, so counts and shares are approximate.", "A shell's centre is the mean energy of the middle 80% of its filled states, over all its element's atoms, and its marks are the means around their 10% and 90% points. Its count includes its share of the bonds, so a formally empty shell has one too.", "What a shell has below the lowest energy that is counted, as in the 2s bands of N, O and F, is left out, so its count can be short.", "Energies are from the valence-band top, and states are counted down to −12 eV, or −17 for Bi 6s. A shell may have gaps between its marks, so its centre is a mean and needn't be a level. Weight in a distant band can pull a mark far out, and the centre too.", "The shares of the highest filled and the lowest empty state are means over any states that are degenerate with them. Those within 0.3 eV can differ, since a flatter band nearby can outweigh that state.", "The rest of the states lies in shells that aren't named, such as most elements' outer s, or in no orbital, as between the atoms.", "These states are calculated without spin–orbit coupling, which would split Bi 6p.", "The remaining notes are on the crystal's structure and ground state.", "Without spin–orbit coupling, a wide gap in r²SCAN+rVV10 of an oxide of Bi is typically within about 10% of the measured edge of absorption."], "values": {"filled_shells": {"Bi 6s": {"electrons_per_atom": 1.6, "centre_eV": -8.31, "lower_mark_eV": -9.7, "upper_mark_eV": -1.6}, "Bi 6p": {"electrons_per_atom": 1.6, "centre_eV": -3.11, "lower_mark_eV": -5.3, "upper_mark_eV": -1.0}, "Al 3p": {"electrons_per_atom": 0.7, "centre_eV": -3.55, "lower_mark_eV": -5.1, "upper_mark_eV": -1.6}, "O 2p": {"electrons_per_atom": 5.1, "centre_eV": -2.42, "lower_mark_eV": -5.4, "upper_mark_eV": -0.6}}, "shares_within_0.3_eV_of_the_valence_band_top_percent": {"O 2p": 82, "Bi 6s": 8, "Bi 6p": 8, "Al 3p": 1, "the rest": 2}, "shares_within_0.3_eV_of_the_conduction_band_bottom_percent": {"Bi 6p": 62, "O 2p": 20, "Al 3p": 2, "Bi 6s": 1, "the rest": 15}, "shares_of_the_highest_filled_state_percent": {"O 2p": 86, "Bi 6p": 7, "Bi 6s": 6, "the rest": 1}, "shares_of_the_lowest_empty_state_percent": {"Bi 6p": 63, "O 2p": 19, "Al 3p": 2, "the rest": 15}}, "structure": {"cell": {"a": 4.976, "c": 19.699}, "sites": [["Bi", "6c", 0, 0, 0.1037], ["Al", "6c", 0, 0, 0.3335], ["O", "18f", 0.0002, 0.3655, 0.9472]], "relaxed_in": "r²SCAN+rVV10", "starting_structure": "a calculated one from the Open Quantum Materials Database"}, "ground_state": {"method": "r²SCAN+rVV10", "program": "our DFT code", "energy_above_hull_meV_per_atom": 64, "magnetic_order": "none"}, "notes_on_the_results": {"notes": ["The remaining notes are on the crystal's structure and ground state.", "Another structure of this formula, a measured one (COD 4002369) in space group R3c, lies 34 meV per atom below the crystal."]}, "run_times": {"this_property": ["Our DFT code, r²SCAN+rVV10 single point with density of states (10 atoms, 6×6×6 k-mesh, 13×13×13 k-mesh for the density of states): 24 s on 16 vCPUs (AMD EPYC)."]}}